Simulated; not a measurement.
{"reaction": "AlMe2(acac) → AlMe2 + acac", "what": "Loss of acac from (acetylacetonato)dimethylaluminium as a radical, in the gas", "ligands": {"Me": "methyl", "acac": "acetylacetonato"}, "about": "Each species is calculated as one uncharged molecule in vacuum, in its lowest form found, whatever its form in a real solid, liquid or vapour. Molecules are chosen to fill series, and some have never been made.", "series": ["Loss of acac from MMe2(acac) as a radical, in the gas", "Loss of X from AlMe2X as a radical, in the gas", "Loss of acac from Al(acac)Z2 as a radical, in the gas"], "method": {"program": "The DFT code, in Gaussian basis sets, with all electrons and scalar relativity (X2C).", "structures": "Shapes, conformers and spins were searched with the learned potential OrbMol-v2. The lowest few of each spin were then relaxed in PBE0-D3(BJ), which also gave the harmonic vibrations. That used x2c-TZVPPall on C and H, and the energies' basis on other atoms.", "energies": "Single points on those structures, each with a search for lower electronic states, in x2c-TZVPPall (quadruple zeta from K on) with added diffuse functions, and with no counterpoise correction. Open shells are unrestricted, and so is a singlet where that lowers it. Each species has the spin that is lowest in ωB97M-V, which is the main method. ωB97M(2) is a double hybrid.", "CCSD(T)": "On restricted Hartree–Fock orbitals, in x2c-TZVPPall, plus MP2's change on going to x2c-QZVPPall with added diffuse functions. Hf to Hg instead have cc-pwCVTZ-PP and cc-pwCVQZ-PP, with core potentials. The valence is correlated, with any shells just under it, and the rest is frozen. It isn't extrapolated to a complete basis.", "thermal_terms": "An ideal gas at 1 bar, of rigid rotors with PBE0-D3(BJ)'s unscaled harmonic vibrations. The entropy of modes under about 100 cm⁻¹ is damped by Grimme's formula. Only one conformer counts, so entropies and free energies of floppy molecules are rough. All the methods share these terms, and the spin–orbit shift.", "charges_and_bond_orders": "Intrinsic charges and spin populations come from the DFT code's own form of intrinsic atomic orbitals, and bond orders are Wiberg–Mayer indices in similar orbitals.", "spin_orbit_coupling": "Only degenerate radicals' first-order lowering is counted, from their PBE0 orbitals, or for a free atom from the DFT code's built-in PBE atom."}, "check_against_measurements": "This reaction counts as unchecked, as the check had too few cases like it. On 36 measured main-group bond enthalpies (nearly all to H, halogens or alkyls, and none of them to Ga or In), ωB97M-V is off by a mean of 10 kJ/mol (3.1%), and passes the marks that were set beforehand.", "check_of_the_search": "Of 139 random reactions that were searched again, with 2.5 times the effort and other random starts, 0 of 263 species and 2 of 32 saddles came out over 4 kJ/mol lower. The largest fall in a barrier was 41 kJ/mol (13%). The reaction enthalpies moved by a mean of 0.1 kJ/mol (0.04%). That leaves out 1 whose repeat hadn't ended.", "products_less_reactants": {"enthalpy_at_298_K_kJ_per_mol": {"ωB97M-V": 582.3, "PBE0-D3(BJ)": 557.8, "r²SCAN-D4": 562.4, "ωB97M(2)": 578.0, "CCSD(T)": 575.3}, "agreement": "The 5 values agree on its sign. They span 24 kJ/mol, or 4% of ωB97M-V's.", "its_parts_kJ_per_mol": {"ωB97M-V electronic energy": 596.1, "spin–orbit shift": 0.0, "PBE0-D3(BJ) zero-point energy": -17.3, "heating to 298 K": 3.5}, "PBE0-D3(BJ)_entropy_at_298_K_J_per_mol_K": 213, "ωB97M-V_Gibbs_energy_at_1_bar_kJ_per_mol": {"298 K": 519, "500 K": 475, "700 K": 432}, "D3(BJ)_dispersion's_part_of_PBE0's_value_kJ_per_mol": 11.4}, "the_broken_bond_in_PBE0-D3(BJ)": {"ligand": "acac", "binds": "by 2 of its 2 possible donor atoms", "distances_Å": {"Al–O": [1.846, 1.847]}, "sum_of_those_bonds'_orders": 0.96, "ligand's_intrinsic_charge_e": -0.39, "ligand's_Bader_charge_e": -0.88, "electronic_energy_to_part_the_unrelaxed_fragments_kJ_per_mol": 633, "their_relaxation_afterwards_kJ_per_mol": {"the rest": -1, "the ligand": -61}}, "ceilings_on_the_rate": {"method": "A rough ceiling, as no path was searched: the equilibrium constant, times the rate at which the two products would rejoin if every collision of hard spheres 5 Å across did so, and at most kT/h. A barrier to rejoining, a change of spin or the need to line up makes the real rate lower, perhaps by powers of ten. It's the forward rate alone, in the high-pressure limit, so a small molecule at a reactor's pressure can be far slower, and a surface far faster. The rates aren't checked against measurements, and an error of 10 kJ/mol changes one 8-fold at 300 °C. The methods share their entropies, whose error can be tenfold too, and isn't in the spread.", "200 °C": {"log10_of_the_rate_per_s": {"ωB97M-V": -43.3, "PBE0-D3(BJ)": -40.6, "r²SCAN-D4": -41.1, "ωB97M(2)": -42.8, "CCSD(T)": -42.5}, "spread_across_methods_in_powers_of_ten": 2.7, "in_ωB97M-V": {"set_by": "the products' parting", "ΔH_kJ_per_mol": 582, "log10_of_the_prefactor_of_exp(−ΔH/RT)_per_s": 20.9}}, "300 °C": {"log10_of_the_rate_per_s": {"ωB97M-V": -32.1, "PBE0-D3(BJ)": -29.9, "r²SCAN-D4": -30.3, "ωB97M(2)": -31.7, "CCSD(T)": -31.5}, "spread_across_methods_in_powers_of_ten": 2.2, "in_ωB97M-V": {"set_by": "the products' parting", "ΔH_kJ_per_mol": 581, "log10_of_the_prefactor_of_exp(−ΔH/RT)_per_s": 20.8}}, "400 °C": {"log10_of_the_rate_per_s": {"ωB97M-V": -24.3, "PBE0-D3(BJ)": -22.4, "r²SCAN-D4": -22.7, "ωB97M(2)": -23.9, "CCSD(T)": -23.7}, "spread_across_methods_in_powers_of_ten": 1.9, "in_ωB97M-V": {"set_by": "the products' parting", "ΔH_kJ_per_mol": 580, "log10_of_the_prefactor_of_exp(−ΔH/RT)_per_s": 20.7}}}, "species": [{"species": "AlMe2(acac)", "name": "(acetylacetonato)dimethylaluminium", "formula": "C7H13AlO2", "spin": "singlet", "starts_relaxed": {"by the learned potential": 24, "by DFT, until clearly higher": 1}, "in_PBE0-D3(BJ)": {"bonds_to_the_centre": [{"ligand": "Me", "count": 2, "distances_Å": {"Al–C": 1.955}, "bond_order": 0.78, "relaxed_force_constant_N_per_m": 228, "ligand's_intrinsic_charge_e": -0.43}, {"ligand": "acac", "count": 1, "binds": "by 2 of its 2 possible donor atoms", "distances_Å": {"Al–O": [1.846, 1.847]}, "sum_of_those_bonds'_orders": 0.96, "ligand's_intrinsic_charge_e": -0.39}], "angles_degrees": {"C–Al–C": [122], "C–Al–O": [109], "O–Al–O": [94]}, "centre's_charge_e": {"intrinsic": 1.25, "Bader": 2.42}, "dipole_moment_D": 4.59, "highest_filled_level_eV": -6.67, "orbital_gap_eV": 4.79, "zero_point_energy_kJ_per_mol": 485.5, "entropy_at_298_K_J_per_mol_K": 472, "strongest_harmonic_infrared_bands_[cm⁻¹,km/mol]": [[713, 141], [731, 211], [1445, 240], [1586, 528], [1656, 583]], "atoms_Å": "Al 0.000 0.000 0.000; C -0.153 -1.204 -1.533; H -0.209 -2.254 -1.231; H -1.049 -0.991 -2.124; H 0.701 -1.109 -2.210; C 0.124 1.940 -0.207; H 0.998 2.229 -0.799; H -0.752 2.347 -0.721; H 0.201 2.455 0.755; C -2.440 -1.098 3.159; C -1.182 -0.888 2.384; O -1.328 -0.396 1.221; C 0.052 -1.226 2.941; C 1.265 -1.056 2.270; C 2.548 -1.442 2.926; O 1.367 -0.581 1.095; H -2.956 -0.141 3.263; H -2.257 -1.523 4.143; H -3.101 -1.756 2.592; H 0.071 -1.638 3.938; H 3.201 -0.568 2.969; H 2.401 -1.840 3.927; H 3.053 -2.186 2.306"}}, {"species": "AlMe2", "name": "dimethylaluminium", "formula": "C2H6Al", "spin": "doublet", "⟨S²⟩_in_ωB97M-V": 0.751, "starts_relaxed": {"by the learned potential": 16, "by DFT, until clearly higher": 1}, "in_PBE0-D3(BJ)": {"bonds_to_the_centre": [{"ligand": "Me", "count": 2, "distances_Å": {"Al–C": 1.969}, "bond_order": 0.87, "relaxed_force_constant_N_per_m": 207, "ligand's_intrinsic_charge_e": -0.38}], "angles_degrees": {"C–Al–C": [118]}, "centre's_charge_e": {"intrinsic": 0.76, "Bader": 1.49}, "centre's_intrinsic_spin_population": 0.82, "dipole_moment_D": 0.43, "highest_filled_level_eV": -4.98, "orbital_gap_eV": 3.22, "zero_point_energy_kJ_per_mol": 182.5, "entropy_at_298_K_J_per_mol_K": 312, "strongest_harmonic_infrared_bands_[cm⁻¹,km/mol]": [[672, 60], [738, 74], [1185, 15], [3021, 20], [3096, 20]], "atoms_Å": "Al 0.000 0.000 0.000; C 1.318 0.238 1.444; H 0.907 0.658 2.362; H 1.767 -0.732 1.685; H 2.128 0.891 1.100; C 0.656 -0.666 -1.733; H 1.182 -1.616 -1.586; H -0.125 -0.820 -2.479; H 1.383 0.043 -2.143"}}, {"species": "acac", "name": "the neutral radical of the acetylacetonato ligand", "formula": "C5H7O2", "smiles": "CC(=O)C=C(C)[O]", "spin": "doublet", "⟨S²⟩_in_ωB97M-V": 0.77}], "run_times": ["search over shapes, conformers and spins, with the learned potential OrbMol-v2, 3 runs (9 to 23 atoms): 30 to 100 s each on 4 vCPUs (AMD EPYC).", "PBE0-D3(BJ) relaxations and vibrations, in the DFT code (23 atoms): 200 s on 8 vCPUs (AMD EPYC).", "single points in four functionals, with PBE0's charges and bond orders, in the DFT code (23 atoms): 147 s on 8 vCPUs (AMD EPYC).", "PBE0-D3(BJ) relaxations and vibrations, in the DFT code, 2 runs (9 to 14 atoms): 30 to 62 s each on 4 vCPUs (AMD EPYC).", "single points in four functionals, with PBE0's charges and bond orders, in the DFT code, 2 runs (9 to 14 atoms): 47 to 60 s each on 4 vCPUs (AMD EPYC).", "CCSD(T) in a triple-zeta basis, and MP2 in a quadruple-zeta one, in the DFT code (23 atoms): 706 s on 32 vCPUs (AMD EPYC).", "CCSD(T) in a triple-zeta basis, and MP2 in a quadruple-zeta one, in the DFT code (9 atoms): 18 s on 8 vCPUs (AMD EPYC).", "CCSD(T) in a triple-zeta basis, and MP2 in a quadruple-zeta one, in the DFT code (14 atoms): 330 s on 16 vCPUs (AMD EPYC).", "PBE0-D3(BJ) single points of the two unrelaxed fragments, in the DFT code (14 atoms): 13 s on 8 vCPUs (AMD EPYC)."]}